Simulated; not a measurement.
{"formula": "ZnGaON", "space_group": "Pca2_1", "property": "point defect", "of": {"defect": "N vacancy"}, "method": {"name": "HSE06 supercell at one k-point, with the atoms held where r²SCAN left them after a search in PBEsol, and corrected for its size", "program": "VASP 6.6.1, with our DFT code for the band gap and the permittivities, and pydefect 0.10.1 for the correction", "known_error": "Seven anion vacancies' levels were 0.5 eV from measured ones on average."}, "notes": ["Charges from +3 to −1 were calculated, in a supercell of 64 atoms whose images lie 10.0 Å apart. There, at one mean-value k-point, away from Γ, VASP relaxed 13 defect structures with PBEsol, and then, with r²SCAN, the best at each charge that the defect held. A relaxation stops, often at its first step in the second functional, once it is predicted to gain under 4 meV more in the first or 8 meV in the second, and that gain is counted. One that runs out of steps may have up to 50 meV left. The size correction (after Kumagai and Oba) uses a static permittivity of 9.0 to 10.6 by axis.", "The remaining notes are on the crystal's structure and ground state.", "The gap of an oxide of Zn, Cd, In or tetravalent Sn in r²SCAN is often half the real one."], "caution": "Some of these results are doubtful; see the notes after them.", "values": {"host_band_gap_eV": 2.68, "stable_charges": [3, 1, 0], "further_charges_may_be_stable": true, "transition_levels": [{"charges": "+3/+1", "above_valence_band_eV": 0.7, "below_conduction_band_eV": 1.97}, {"charges": "+1/0", "above_valence_band_eV": 2.65, "below_conduction_band_eV": 0.03, "kind": "shallow donor"}]}, "structure": {"cell": {"a": 5.561, "b": 6.41, "c": 5.206}, "sites": [["Zn", "4a", 0.0792, 0.1336, 0], ["Ga", "4a", 0.0876, 0.6168, 0.0008], ["O", "4a", 0.0735, 0.1325, 0.3904], ["N", "4a", 0.0905, 0.6184, 0.3694]], "relaxed_in": "r²SCAN", "starting_structure": "a calculated one from the Open Quantum Materials Database"}, "ground_state": {"method": "r²SCAN", "program": "our DFT code", "energy_above_hull_meV_per_atom": 10, "magnetic_order": "none"}, "notes_on_the_results": {"notes": ["VASP then ran HSE06 on four of the defect's structures and on the perfect cell, with the atoms held. Those are the states that were stable in r²SCAN or might become so, and the hybrid hasn't tested any other charge. The valence-band top is the perfect cell's highest level, moved by r²SCAN's step from its k-point to the true top, and the gap of 2.7 eV is HSE06's by our DFT code.", "As the Fermi level rises through the gap, the defect's charge goes from +3 to +1, then 0. (+3/+1) lies 0.70 eV above the valence-band top and 1.97 eV below the conduction-band bottom. It takes more than one electron at once (negative U), and there the charge +2 lies 0.14 eV higher. (+1/0) is shallow: no deeper state of its electron was found, and a hydrogen-like model with a calculated band mass of 0.2 free-electron masses binds it by roughly 0.029 eV. No negative state was found to be stable in the gap.", "Counting from the valence-band top, the study from r²SCAN's energies, in the same gap, has (+3/+1) at 0.62 eV; (+1/0) shallow, about 0.029 eV from the conduction-band bottom by a hydrogen-like model.", "At a charge of +3, its 3 nearest Ga (at first 1.92 Å away) move about 0.45 Å outwards, and its nearest Zn (at first 1.97 Å away) moves about 0.5 Å outwards. At a charge of +1, its 3 nearest Ga (at first 1.92 Å away) move by under 0.05 Å on average, and its nearest Zn (at first 1.97 Å away) moves about 0.15 Å inwards.", "No search was made for a distortion that traps its electron on the host's atoms, and one so light is taken to stay free.", "The study in r²SCAN has these doubts, which the hybrid hasn't tested. With the Fermi level at the valence-band top, O on N's site and a distant vacancy of O together cost 1.8 eV less, so there this vacancy may turn into such a pair.", "A shallow level's depth isn't the hybrid's own, since the model takes its mass and permittivity from the study in r²SCAN. HSE06 often makes so wide a gap too narrow, by a few tenths of an eV or, in the widest, by over 2 eV, so levels may lie further from one edge or both than is given, and one just inside the true gap may be missed.", "The remaining notes are on the crystal's structure and ground state.", "The crystal lies 10 meV per atom above another structure of this formula, one from our own calculations in space group P3m1."]}, "run_times": {"this_property": ["Our DFT code, r²SCAN single point (16 atoms, 48 k-points): 11 s on 4 vCPUs (AMD EPYC).", "Our DFT code, HSE06 single point (16 atoms, 54 k-points): 50 s on 16 vCPUs (AMD EPYC).", "Our DFT code, r²SCAN single point with band energies (16 atoms, 108 k-points, bands at 4 k-points): 19 s on 4 vCPUs (AMD EPYC).", "Our DFT code, r²SCAN DFPT Γ-point phonons, permittivity and Born charges with their ground state (16 atoms, 96 k-points, further k-points of its own for the field's response): 70 s on 16 vCPUs (AMD EPYC).", "pydefect, finite-size charge corrections, 17 runs: 2 to 3 s each on 4 vCPUs (AMD EPYC), summing to 40 s.", "Its runs, timed or not, include those on the perfect crystal, and the semilocal search for the defect's structures."]}}